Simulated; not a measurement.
{"formula": "BaSnGe", "space_group": "P6_3/mmc", "property": "optical response and colour of a metal", "method": {"name": "r²SCAN", "program": "dft", "known_error": "In our tests on 21 metals, its reflectance near 633 nm missed the measured one by 4 percentage points in the median, but by 19 to 28 in copper, TiN and AuAl₂, and in an earlier test by 38 in VN."}, "notes": ["The spectrum is that of independent particles, without local fields or spin–orbit coupling. The free electrons' damping isn't calculated, but taken as 0.1 eV. The transitions between bands are smeared by 0.1 eV, and their lifetimes, which would smooth peaks and dips, are left out.", "A reflectance is a flat surface's at normal incidence, and the colour is that of its mirror reflection in daylight. They and ε are means over polarisations. The film is free-standing and has that mean ε, and the sunlight is AM1.5G. The sphere is far smaller than the wavelength, and a value for a range is a mean over photon energy."], "caution": "Some of these results are doubtful; see the notes after them.", "structure": {"cell": {"a": 4.454, "c": 22.261}, "sites": [["Ba", "2a", 0, 0, 0], ["Ba", "2b", 0, 0, 0.25], ["Sn", "4f", "1/3", "2/3", 0.1424], ["Ge", "4f", "1/3", "2/3", 0.5952]], "relaxed_in": "r²SCAN", "starting_structure": "a calculated one from the Alexandria database"}, "values": {"unscreened_plasma_energy_of_free_electrons_eV": null, "polarisation_of_plasmon_and_onset": "none, as they are those of the mean ε", "lowest_plasmon_eV": null, "interband_onset_eV": null, "reflectance_percent": {"450 nm": 49, "550 nm": 46, "633 nm": 47, "650 nm": 48}, "permittivity_at_633_nm": {"ε1": 11, "ε2": 19}, "interband_ε2": {"0.5 eV": 16, "0.75 eV": 13, "1 eV": 13, "1.25 eV": 13, "1.5 eV": 15, "2 eV": 18, "3 eV": 17, "5 eV": 7.2}, "colour_CIELAB": {"L*": 74, "a*": 1, "b*": -3, "C*": 3}, "sunlight_absorbed_by_an_opaque_piece_percent": 53, "daylight_through_a_10_nm_film_percent": 23, "width_of_hyperbolic_range_eV": 0.0, "absorption_of_a_small_sphere_in_water_um2_per_um3": {"400 to 700 nm": 11, "700 to 1350 nm": 3.3}, "mean_interband_ε2_from_800_to_2500_nm": 14}, "ground_state": {"method": "r²SCAN", "program": "dft", "energy_above_hull_meV_per_atom": 33, "magnetic_order": "none"}, "notes_on_the_results": {"notes": ["In this method it is a semimetal, whose few free carriers depend on how the Fermi level is smeared. Their plasma energy comes out about 1.2 eV (1.3 across c and 1.0 along c), which is too rough to count as a value, and the plasmon gets none either.", "Up to 8 eV, the mean ε₂ of the transitions between bands has local peaks of 15 at 0.5 eV and 21 at 2.6 eV. It is already over 1 at 0.3 eV, the lowest energy that is looked at, so no onset is given.", "At 633 nm, depending on the polarisation, it reflects 50% across c and 42% along c, a contrast of 8 points.", "The absorption of a small sphere of it in water has no strong, clear peak between 0.5 and 5 eV, but rises to 71 μm² per μm³ by 5 eV. The sphere's plasmon needs ε₁ near −3.5 and a small ε₂.", "From 2.88 eV to 4.15 eV, ε₁ is negative for one polarisation and positive for another, and that is the widest of several such stretches. But to count as hyperbolic it has to be larger in size than ε₂ in both, and no such range is 0.05 eV wide. Within that stretch it comes nearest at 3.54 eV, where ε is −5.0 + 19i across c and 3.1 + 12i along c.", "The remaining notes are on the crystal's structure and ground state.", "Another structure of this formula, one from Alexandria in space group P3m1, lies 21 meV per atom below the crystal."]}, "run_times": {"this_property": ["r²SCAN single point with independent-particle optics (12 atoms, 200 k-points, 200 bands, k·p interpolation between the k-points): 2.4 min on 4 vCPUs (AMD EPYC)."]}}